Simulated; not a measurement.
{"formula": "AgRu3O12", "space_group": "R3c", "property": "refractive index and optical absorption", "method": {"name": "r²SCAN by independent particles, moved to HSE06's gap, without excitons, local fields, phonons or spin–orbit coupling", "program": "dft", "known_error": "Our tests don't cover a spectrum that fails its checks."}, "notes": ["The remaining notes are on the crystal's structure and ground state.", "r²SCAN can choose the wrong magnetic order, or give one to a crystal that really has none."], "caution": "Some of these results are doubtful; see the notes after them.", "structure": {"cell": {"a": 8.785, "c": 30.509}, "sites": [["Ag", "6a", 0, 0, 0], ["Ru", "18b", 0.0417, 0.3122, 0.085], ["O", "18b", 0.1114, 0.2565, 0.0382], ["O", "18b", 0.1503, 0.3836, 0.4038], ["O", "18b", 0.2163, 0.4311, 0.1191], ["O", "18b", 0.2255, 0.4315, 0.2777]], "relaxed_in": "r²SCAN", "starting_structure": "a calculated one from the Alexandria database"}, "values": {"refractive_index_at_589_nm": null, "onset_of_direct_absorption_at_1_per_μm_eV": null}, "ground_state": {"method": "r²SCAN", "program": "dft", "energy_above_hull_meV_per_atom": 78, "magnetic_order": "ferromagnetic", "kind_of_order_is_decided_in_this_method": false}, "notes_on_the_results": {"notes": ["The unshifted direct gap is under 0.15 eV. The dipoles grow as one over that gap, and a shift doesn't shrink them, so the absorption near the edge can be far too high. So none of the figures in these notes is given as a value.", "Optical spectrum by independent particles, in the DFT code with r²SCAN, without excitons, local fields, phonons or spin–orbit coupling. Every transition is moved up by 0.16 eV, which makes the least direct gap 0.22 eV, as in HSE06. That is also its band gap, to within 0.02 eV.", "The transition across r²SCAN's least direct gap, at Γ, is weak: its Kane energy 2|p|²/m is 0.03 eV, as a mean over polarisations (0.05 across c and 0.00 along c). That is summed over the 2 transitions within about 0.03 eV of the lowest. The first one at that point whose mean Kane energy is 1 eV or more lies 1.74 eV higher. But absorption is strong just above that gap, from transitions at other k-points, so this one doesn't describe the edge, which is given no Kane energy.", "Averaged over polarisations, absorption reaches 1 per μm (10⁴ cm⁻¹) at 0.22 eV, which is 0.01 eV above the band gap of 0.21 eV, and 10 per μm at 0.30 eV. At 589 nm (2.10 eV) it is 23 per μm.", "The polarisations' onsets lie close together: their spread, from where one reaches 1 per μm to where all do, is 0.03 eV.", "Up to 7 eV, the mean ε₂, smoothed by 0.1 eV, has peaks of 22 at 0.3 eV, 4.5 at 2.1 eV, 6.9 at 3.9 eV and 4.4 at 5.9 eV.", "With the ions held, the mean permittivity is 18.85 in the static limit, for a long-wave index of 4.34 and a birefringence of 1.256. At 589 nm the mean refractive index is 2.36 (2.38 across c and 2.44 along c), with a birefringence of 0.063. That photon's energy lies above the direct gap, so the index there is the real part of a complex one, and can change fast with the wavelength. The mean index doesn't rise from 656 nm to 486, where it is 3.01 and 1.71, so it has no Abbe number.", "Sunlight (AM1.5G) offers 69.0 mA/cm² above the band gap of 0.21 eV, of which a film 500 nm thick on a mirror, with no reflection at its front, absorbs 29.8. With only the radiative loss of a perfect absorber with that gap, the film's efficiency would be 0.5%.", "The shift exceeds the gap that it corrects, so the strength of the absorption near the edge is uncertain. In a magnet one shift for all transitions is crude, and those within an ion's own shell, which colour many such crystals, are missing.", "HSE06 can hold up moments and open a false gap in a compound of a 4d or 5d metal that is really a metal, as many ruthenates and molybdates are.", "The remaining notes are on the crystal's structure and ground state.", "The magnetic order is undecided, since a rougher run with opposed spins, which are slight within the atomic spheres, ended near or below parallel spins and wasn't followed up.", "In r²SCAN, a gap as narrow as this crystal's is often half the real one, or less."]}, "run_times": {"this_property": ["HSE06 single point with band energies, 3 runs (32 atoms, 16 k-points, spin-polarised): from 81 s (bands at 2 k-points) to 1.9 min (bands at 3 k-points) on 32 vCPUs (AMD EPYC), summing to 5.1 min.", "PBEsol+U single point (32 atoms, 4 k-points, spin-polarised): 12 s on 4 vCPUs (AMD EPYC).", "HSE06 single point (32 atoms, 16 k-points, spin-polarised): 79 s on 16 vCPUs (AMD EPYC).", "r²SCAN single point with independent-particle optics (32 atoms, 196 k-points, 298 bands, k·p interpolation between the k-points, spin-polarised): 4.0 min on 16 vCPUs (AMD EPYC).", "r²SCAN single point with independent-particle optics (32 atoms, 196 k-points, 1 k-point for the optics, 69 empty bands, spin-polarised): 2.6 min on 16 vCPUs (AMD EPYC).", "Together these used 4.8 vCPU-hours."]}}